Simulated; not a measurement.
{"formula": "MnTeO4", "space_group": "Cmmm", "property": "relaxed structure and formation energy", "method": {"name": "r²SCAN+U (U = 1.7 eV on Mn)", "program": "our DFT code", "known_error": "On oxides and halides with a U in our tests, it missed measured formation enthalpies by 0.03 eV per atom and volumes by 1% on average. Its competing phases and elements may have used any of our builds. Put on one zero, their energies agreed within 0.13 meV per atom in nine of ten, but about one magnetic run in fifty ended in another state."}, "notes": ["A learned potential took the relaxation's first steps, and DFT finished it. No distortion of lower symmetry was looked for, except any that an order of spins or orbitals brings, so the crystal may be unstable against one.", "The values with spin–orbit coupling rest on a further run, with no atom moved and the spins started along c. All the others leave it out. In our tests on six compounds, our DFT code and VASP differed by 0.01 eV per atom on average in the coupling's effect on the formation energy.", "The hull is built from a list of measured and predicted phases of these elements, in the same method. Most of those were relaxed by a learned potential and then loosely by DFT, which in a few left the potential's cell as it was.", "The energies of the metals with a U, and of O₂, F₂ and Cl₂, each have a shift that is fitted to measured formation enthalpies.", "A label such as O1 counts that element's sites, in the structure's order.", "The formation energy is relative to Mn's fitted energy, trigonal Te and O₂'s fitted energy.", "r²SCAN+U can choose the wrong magnetic order, or give one to a crystal that really has none."], "caution": "Some of these results are doubtful; see the notes after them.", "values": {"formation_energy_eV_per_atom": -1.476, "energy_above_hull_meV_per_atom": 62, "band_gap_eV": 0.0, "states_at_fermi_level_per_eV_per_atom": 0.15, "unenhanced_sommerfeld_coefficient_mJ_per_K2_per_mol_of_atoms": 0.34, "density_g_per_cm3": 5.72, "volume_Å3_per_atom": 11.94, "magnetic_order": "antiferromagnetic", "kind_of_order_is_decided_in_this_method": true, "net_moment_μB_per_formula_unit": 0.0, "formation_energy_with_spin_orbit_eV_per_atom": -1.464, "band_gap_with_spin_orbit_eV": 0.0, "states_at_fermi_level_with_spin_orbit_per_eV_per_atom": 0.14, "dimensions_of_bonding": 3, "is_polar": false, "nearest_neighbours_Å": {"Te–O": 1.89, "Mn–O": 2.08}, "neighbours": {"Mn": "6 O (4 at 2.08 and 2 at 2.24 Å) [MnO₆ octahedron, angles 82 to 98°]", "Te": "6 O (2 at 1.89 and 4 at 2.02 Å) [TeO₆ octahedron, angles 79 to 101°]", "O1": "1 Te at 1.89 Å and 2 Mn at 2.08 Å", "O2": "2 Te at 2.02 Å (101° apart) and 1 Mn at 2.24 Å"}, "shortest_distances_of_other_pairs_Å": {"Mn–Mn": 3.13}, "lowest_mixture_of_other_formulas": [{"formula": "Mn2TeO6", "space_group": "P312", "share_of_atoms": 0.75, "formation_energy_eV_per_atom": -1.665, "structure_is_from": "our own calculations"}, {"formula": "TeO2", "space_group": "P4_32_12", "share_of_atoms": 0.25, "formation_energy_eV_per_atom": -1.155, "structure_is_from": "the Materials Project"}], "energy_above_that_mixture_meV_per_atom": 62}, "structure": {"cell": {"a": 6.514, "b": 7.036, "c": 3.126}, "sites": [["Mn", "2a", 0, 0, 0], ["Te", "2c", 0.5, 0, 0.5], ["O", "4h", 0.2102, 0, 0.5], ["O", "4i", 0, 0.3183, 0]], "relaxed_in": "r²SCAN+U (U = 1.7 eV on Mn)", "before_relaxation": {"source": "a calculated one from the Alexandria database", "space_group": "Cmmm", "cell": {"a": 6.571, "b": 7.19, "c": 3.166}, "sites": [["Mn", "2a", 0, 0, 0], ["Te", "2c", 0.5, 0, 0.5], ["O", "4h", 0.2066, 0, 0.5], ["O", "4i", 0, 0.3199, 0]]}}, "notes_on_the_results": {"notes": ["The states at the Fermi level are averaged over about 0.1 eV. Its bands overlap so little that this average may be what gives it most of them, so they and the Sommerfeld coefficient are only rough.", "Through its 6 O, Mn shares edges with 2 Mn, and corners with 8 Te. Through its 6 O, Te shares edges with 2 Te, and corners with 8 Mn.", "Another structure of this formula, one built by analogy with a form of CoTeO₄, in space group P2_1/c, lies 35 meV per atom below the crystal. That structure has a formation energy of −1.511 eV per atom and 11.9 Å³ per atom, and is listed with 12 atoms in its primitive cell. On its own mesh of k-points, that structure's gap is 0.7 eV in r²SCAN+U (a full calculation may find another magnetic order, and a gap that differs by about 1 eV).", "Occupations of the d shells' natural orbitals, out of 1 for each spin, with U = 1.7 eV on Mn: Mn, majority 1.00 × 2, 0.99, 0.96, 0.92 and minority 0.11, 0.08, 0.03 × 3.", "The electrons with a U may settle in several states, and this is the lowest that a search found in this cell.", "It has no gap, as the valence and conduction bands overlap, by at least 0.10 eV.", "With spin–orbit coupling it has no gap, as the valence and conduction bands overlap by at least 0.08 eV. Without it there is none, as they overlap by at least 0.10 eV. The two overlaps come from different k-points, so a change in them needn't all be the coupling's.", "The crystal comes out as a metal with its U, which suits insulators: a U favours moments, and an order of charges or orbitals that would open a gap can be missed."]}, "run_times": {"relaxation_and_ground_state": ["The learned potential PET-OMat, first guess at the structure, which DFT may not use (6 atoms): 7 s on 4 vCPUs (Intel Xeon).", "Our DFT code, r²SCAN+U single point, 12 runs (spin-polarised): from 11 s (12 atoms, 32 k-points, light settings) to 34 s (6 atoms, 1,200 k-points) on 4 vCPUs (Intel Xeon), summing to 3.1 min.", "Our DFT code, r²SCAN+U single point, 11 runs (spin-polarised): from 5 s (24 atoms, 120 k-points, light settings) to 58 s (24 atoms, 384 k-points) on 16 vCPUs, summing to 3.2 min.", "Our DFT code, r²SCAN+U search for the lowest filling of the orbitals, 2 runs (spin-polarised, light settings): 8 s (6 atoms, 45 k-points) and 14 s (12 atoms, 20 k-points) on 4 vCPUs (Intel Xeon).", "Our DFT code, r²SCAN+U relaxation, 5 runs (spin-polarised): from 7 s (6 atoms, 512 k-points, 7 steps) to 24 s (24 atoms, 128 k-points, 7 steps) on 16 vCPUs, summing to 68 s.", "Our DFT code, r²SCAN+U single point with band energies, 4 runs (12 atoms, 768 k-points, spin-polarised): from 10 s (bands at 56 k-points) to 50 s (bands at 825 k-points) on 16 vCPUs, summing to 95 s.", "Our DFT code, r²SCAN+U single point with density of states (12 atoms, 162 k-points, 1,296-point k-mesh for the density of states, spin-polarised): 8 s on 16 vCPUs (AMD EPYC).", "Our DFT code, r²SCAN+U+SOC single point with density of states (12 atoms, 162 k-points, 1,296-point k-mesh for the density of states): 40 s on 16 vCPUs (AMD EPYC).", "Our DFT code, r²SCAN+U+SOC single point with band energies (12 atoms, 162 k-points, bands at 16 k-points): 18 s on 16 vCPUs (Intel Xeon).", "Together these used 2.1 vCPU-hours."]}}